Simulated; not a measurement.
{"material": "AlN with Ca on 25% of the cation sites and Hf on 25% of the cation sites, stress-free", "series": ["AlN with 12 X on cation sites and 12 Hf on cation sites, in a cell of 48 formula units, stress-free: the element X changes", "AlN with 12 Ca on cation sites and 12 X on cation sites, in a cell of 48 formula units, stress-free: the element X changes", "AlN with n Ca on cation sites and n Hf on cation sites, in a cell of 48 formula units, stress-free: the number n changes"], "method": "Plane-wave PAW DFT in our DFT code, with static nuclei, in a neutral periodic cell of 48 formula units, Al24Ca12Hf12N48. Structures were searched with the learned potential PET-MAD, which also proposed the steps, and relaxed on r²SCAN+rVV10's forces at the k-point (¼, ¼, ¼). Values in r²SCAN, PBEsol and LDA are each relaxed again in that functional, on its own lattice, and HSE06's are single points on the r²SCAN+rVV10 structures. Energies, gaps and charges are taken on four k-points that include Γ, after a search for lower electronic states, which also tries spin in the main method, and in the others if the gap is narrow. A gap is between the last filled and the first empty level there, a defect's included. The smooth cutoff is centred at 570 eV, or 510 eV in HSE06. The cell's size and c/a are free, and it keeps its hexagonal or cubic shape. The cations are in one fixed quasi-random arrangement. Coordinations are Hoppe's effective ones, with their weighted bond lengths. The layered structure is the wurtzite's own cell, relaxed with each column's mean buckling held at zero, so it needn't be a minimum. Rock salt and zinc blende have a quasi-random arrangement of their own. Two cells' levels are lined up by the mean electrostatic potential at their N atoms. There is no vibrational, surface or interface energy.", "known_errors": ["The checks against measurements give mean differences, for r²SCAN+rVV10 unless another method is named. Our marks were set beforehand. A value's is in brackets, and changes between compositions or stresses have to be within 50% of their size, with 80% going the right way.", "The lattice constant a, against AlScN and GaScN films: 0.8% off on 13 values (mark 1%); the changes are 31% off; 9 of 9 go the right way. This met our marks.", "The ratio c/a, against AlScN, AlBN, GaScN and ZnMgO films: 0.9% off on 20 values (mark 1.5%); the changes are 33% off; 12 of 12 go the right way. This met our marks.", "The HSE06 gap, against AlScN, AlBN, AlYN and ZnMgO films: 12% off on 13 values (mark 10%); the changes are 39% off; 7 of 8 go the right way. This missed our marks.", "The dopant's share past which rock salt is lower than wurtzite, against where it first appears in films: 33% off on 4 values (mark 25%). This missed our marks. It's 49% against 35 to 40% in AlScN, 37% against 58% in ZnMgO, and 19% against 30% in AlCrN.", "Other dopants weren't checked, nor the effects of vacancies or strain.", "VASP's r²SCAN+rVV10 differs by 1% on 7 energies (of 339 meV per formula unit on average).", "In undoped crystals, on 33 energies (of 350 meV per formula unit on average), the differences from the RPA are 3% for r²SCAN+rVV10, 5% for r²SCAN, 9% for PBEsol, 6% for LDA and 4% for HSE06.", "A doped cell's stress-free phases are searched twice, the second time harder. So a lower form may remain.", "Another quasi-random arrangement of the dopants changed 36 energies between phases by 5% on average, and 27 meV per formula unit at most."], "energy_over_the_wurtzite_phase_meV_per_formula_unit": {"layered hexagonal (held flat)": {"r²SCAN+rVV10": 101.6, "r²SCAN": 112.6, "PBEsol": 68.8, "LDA": 59.6, "HSE06": 103.2, "methods_agree_on_the_sign": "yes"}, "rock salt": {"r²SCAN+rVV10": 72.1, "r²SCAN": 115.2, "PBEsol": 22.3, "LDA": -0.3, "HSE06": 93.8, "methods_agree_on_the_sign": "too close to tell"}, "zinc blende": {"r²SCAN+rVV10": 143.3, "r²SCAN": 141.5, "PBEsol": 134.1, "LDA": 138.9, "HSE06": 145.0, "methods_agree_on_the_sign": "yes"}}, "lowest_of_these": {"r²SCAN+rVV10": "wurtzite", "r²SCAN": "wurtzite", "PBEsol": "wurtzite", "LDA": "rock salt or wurtzite (within 2 meV)", "HSE06": "wurtzite"}, "changes": {"from": "AlN, stress-free", "the layered hexagonal (held flat) phase's energy over the wurtzite phase's, in meV per formula unit": {"r²SCAN+rVV10": -115.8, "r²SCAN": -114.8, "PBEsol": -115.9, "LDA": -121.6, "HSE06": -112.7, "methods_agree_on_the_sign": "yes"}, "the rock salt phase's energy over the wurtzite phase's, in meV per formula unit": {"r²SCAN+rVV10": -228.8, "r²SCAN": -227.0, "PBEsol": -186.4, "LDA": -194.3, "HSE06": -196.6, "methods_agree_on_the_sign": "yes"}, "the zinc blende phase's energy over the wurtzite phase's, in meV per formula unit": {"r²SCAN+rVV10": 95.4, "r²SCAN": 93.2, "PBEsol": 89.6, "LDA": 93.8, "HSE06": 92.7, "methods_agree_on_the_sign": "yes"}, "the wurtzite phase's gap, in eV": {"r²SCAN+rVV10": -2.92, "r²SCAN": -2.87, "PBEsol": -2.48, "LDA": -2.89, "HSE06": -2.93, "methods_agree_on_the_sign": "yes"}, "the wurtzite phase's last filled and first empty levels, in eV": {"HSE06": [1.18, -1.74]}}, "phases": {"wurtzite": {"search": "PET-MAD relaxed 51 starts, of which 51 kept this phase, and r²SCAN+rVV10 refined 2.", "r²SCAN+rVV10": {"a_A": 3.415, "c_A": 5.144, "c_over_a": 1.506, "mean_u": 0.4001, "least_and_most_buckling_of_a_column_A": [0.13, 0.76], "volume_per_cation_site_A3": 25.97, "by_element": {"Al": {"coordination": 3.9, "bond_A": 1.916, "bader_charge_e": 2.48}, "Ca": {"coordination": 4.1, "bond_A": 2.317, "bader_charge_e": 1.44}, "Hf": {"coordination": 3.9, "bond_A": 2.05, "bader_charge_e": 2.29}, "N": {"coordination": 3.3, "bond_A": 1.975, "bader_charge_e": -2.17}}}, "r²SCAN": {"a_A": 3.417, "c_A": 5.172}, "PBEsol": {"a_A": 3.419, "c_A": 5.127}, "LDA": {"a_A": 3.396, "c_A": 5.053}, "gap_eV": {"r²SCAN+rVV10": 1.97, "r²SCAN": 2.03, "PBEsol": 1.63, "LDA": 1.53, "HSE06": 2.7}}, "layered hexagonal (held flat)": {"r²SCAN+rVV10": {"a_A": 3.577, "c_A": 4.485, "c_over_a": 1.254, "mean_u": 0.5, "least_and_most_buckling_of_a_column_A": [0.0, 0.0], "volume_per_cation_site_A3": 24.85, "by_element": {"Al": {"coordination": 4.1, "bond_A": 1.979, "bader_charge_e": 2.49}, "Ca": {"coordination": 4.7, "bond_A": 2.304, "bader_charge_e": 1.41}, "Hf": {"coordination": 4.5, "bond_A": 2.104, "bader_charge_e": 2.33}, "N": {"coordination": 3.9, "bond_A": 2.052, "bader_charge_e": -2.18}}}, "r²SCAN": {"a_A": 3.586, "c_A": 4.492}, "PBEsol": {"a_A": 3.583, "c_A": 4.463}, "LDA": {"a_A": 3.553, "c_A": 4.42}, "gap_eV": {"r²SCAN+rVV10": 1.34, "r²SCAN": 1.39, "PBEsol": 1.0, "LDA": 0.92, "HSE06": 2.03}, "last_filled_and_first_empty_levels'_shifts_from_the_wurtzite_phase_eV": {"HSE06": [0.3, -0.37]}}, "rock salt": {"search": "PET-MAD relaxed 51 starts, of which 51 kept this phase, and r²SCAN+rVV10 refined 4.", "r²SCAN+rVV10": {"a_A": 4.443, "volume_per_cation_site_A3": 21.92, "by_element": {"Al": {"coordination": 4.7, "bond_A": 2.031, "bader_charge_e": 2.49}, "Hf": {"coordination": 5.7, "bond_A": 2.189, "bader_charge_e": 2.39}, "Ca": {"coordination": 5.7, "bond_A": 2.371, "bader_charge_e": 1.41}, "N": {"coordination": 4.6, "bond_A": 2.116, "bader_charge_e": -2.19}}}, "r²SCAN": {"a_A": 4.457}, "PBEsol": {"a_A": 4.43}, "LDA": {"a_A": 4.39}, "gap_eV": {"r²SCAN+rVV10": 1.96, "r²SCAN": 2.04, "PBEsol": 1.47, "LDA": 1.39, "HSE06": 2.65}, "last_filled_and_first_empty_levels'_shifts_from_the_wurtzite_phase_eV": {"HSE06": [-0.18, -0.23]}}, "zinc blende": {"search": "PET-MAD relaxed 51 starts, of which 51 kept this phase, and r²SCAN+rVV10 refined 2.", "r²SCAN+rVV10": {"a_A": 4.716, "volume_per_cation_site_A3": 26.23, "by_element": {"Al": {"coordination": 3.9, "bond_A": 1.922, "bader_charge_e": 2.47}, "Hf": {"coordination": 3.9, "bond_A": 2.05, "bader_charge_e": 2.27}, "Ca": {"coordination": 3.9, "bond_A": 2.294, "bader_charge_e": 1.43}, "N": {"coordination": 3.3, "bond_A": 1.982, "bader_charge_e": -2.16}}}, "r²SCAN": {"a_A": 4.727}, "PBEsol": {"a_A": 4.716}, "LDA": {"a_A": 4.674}, "gap_eV": {"r²SCAN+rVV10": 1.69, "r²SCAN": 1.7, "PBEsol": 1.36, "LDA": 1.37, "HSE06": 2.36}, "last_filled_and_first_empty_levels'_shifts_from_the_wurtzite_phase_eV": {"HSE06": [-0.05, -0.4]}}}, "r²SCAN+rVV10_structure_of_the_wurtzite_phase": {"cell_A": [[10.244, 0.0, 0.0], [0.0, 11.829, 0.0], [0.0, 0.0, 10.288]], "fractional_positions": {"Al": "0.9973 0.0028 0.0018; 0.1652 0.2404 0.9968; 0.9961 0.0163 0.5016; 0.1439 0.2591 0.5075; 0.9885 0.1772 0.7517; 0.1439 0.4066 0.7482; 0.9837 0.6583 0.2642; 0.9862 0.4940 0.5167; 0.9919 0.6568 0.7410; 0.3388 0.1801 0.2643; 0.5066 0.4155 0.2667; 0.5073 0.2574 0.5058; 0.5177 0.9256 0.2703; 0.5190 0.9185 0.7538; 0.8291 0.2495 0.9853; 0.6761 0.0013 0.5047; 0.8374 0.2467 0.5145; 0.6708 0.1693 0.7448; 0.8268 0.4124 0.7471; 0.6679 0.4920 0.9988; 0.8347 0.9119 0.2733; 0.6782 0.4944 0.5128; 0.8339 0.7419 0.5066; 0.6860 0.6568 0.7550", "Ca": "0.9919 0.1628 0.2309; 0.1592 0.4054 0.2373; 0.1664 0.9406 0.2357; 0.1563 0.9222 0.7492; 0.3533 0.0096 0.9889; 0.3431 0.0098 0.4916; 0.3302 0.1718 0.7240; 0.5075 0.4173 0.7398; 0.3248 0.4851 0.9958; 0.3219 0.6704 0.7483; 0.7031 0.0029 0.0022; 0.8431 0.7614 0.9950", "Hf": "0.9842 0.4959 0.9807; 0.1547 0.7516 0.0177; 0.1456 0.7519 0.4887; 0.5056 0.2566 0.0012; 0.5143 0.7471 0.9948; 0.3376 0.6666 0.2505; 0.3194 0.4807 0.4956; 0.5144 0.7489 0.5152; 0.6591 0.1588 0.2570; 0.8230 0.4127 0.2527; 0.6726 0.6648 0.2537; 0.8415 0.9204 0.7202", "N": "0.9567 0.9837 0.1766; 0.1899 0.2257 0.1768; 0.9908 0.1741 0.4528; 0.1354 0.4186 0.4581; 0.9843 0.0323 0.6789; 0.1282 0.2611 0.6888; 0.9942 0.1671 0.9476; 0.1342 0.3953 0.9422; 0.9685 0.5135 0.1826; 0.1485 0.7240 0.2214; 0.9768 0.6497 0.4482; 0.1368 0.9195 0.4606; 0.9868 0.4951 0.7059; 0.1309 0.7378 0.6783; 0.0158 0.6586 0.9241; 0.1548 0.9179 0.9878; 0.3826 0.0245 0.2413; 0.4983 0.2622 0.2117; 0.3272 0.2191 0.4517; 0.5225 0.4174 0.4556; 0.3607 0.9762 0.7149; 0.5293 0.2403 0.6782; 0.3330 0.2011 0.9411; 0.5199 0.4184 0.9605; 0.3565 0.5014 0.2388; 0.5102 0.7624 0.2063; 0.3351 0.6676 0.4591; 0.5376 0.9061 0.4522; 0.2989 0.4821 0.6900; 0.5376 0.7488 0.7089; 0.3306 0.6814 0.9868; 0.5338 0.9007 0.9350; 0.6775 0.9881 0.2295; 0.8051 0.2569 0.1737; 0.6767 0.1658 0.4524; 0.8310 0.4105 0.4546; 0.6683 0.0084 0.6915; 0.8288 0.2552 0.6989; 0.6739 0.1812 0.9308; 0.8169 0.4080 0.9376; 0.6582 0.4960 0.1952; 0.8375 0.7508 0.2264; 0.6773 0.6553 0.4521; 0.8364 0.9118 0.4660; 0.6957 0.5102 0.6889; 0.8363 0.7354 0.6926; 0.6707 0.6434 0.9452; 0.8749 0.9272 0.9052"}}, "run_times": ["one phase's search with PET-MAD, and its r²SCAN+rVV10 relaxations in our DFT code, 6 runs (96 atoms): 155 to 442 s each on 8 vCPUs (AMD EPYC, Intel Xeon).", "one route's r²SCAN+rVV10 relaxations and elastic bands in our DFT code, with starts and steps from PET-MAD (96 atoms): 2,726 s on 8 vCPUs (Intel Xeon).", "r²SCAN+rVV10 single points in our DFT code, with a search for lower electronic states and Bader charges (96 atoms): 1,357 s on 8 vCPUs (Intel Xeon).", "the phases, bands and saddle relaxed again in r²SCAN, in our DFT code, with steps from PET-MAD (96 atoms): 1,147 s on 8 vCPUs (Intel Xeon).", "r²SCAN single points in our DFT code, with a search for lower electronic states (96 atoms): 723 s on 8 vCPUs (Intel Xeon).", "the phases, bands and saddle relaxed again in PBEsol, in our DFT code, with steps from PET-MAD (96 atoms): 738 s on 8 vCPUs (Intel Xeon).", "PBEsol single points in our DFT code, with a search for lower electronic states (96 atoms): 102 s on 8 vCPUs (AMD EPYC).", "the phases, bands and saddle relaxed again in LDA, in our DFT code, with steps from PET-MAD (96 atoms): 800 s on 8 vCPUs (Intel Xeon).", "LDA single points in our DFT code, with a search for lower electronic states (96 atoms): 89 s on 8 vCPUs (AMD EPYC).", "HSE06 single points in our DFT code, with a search for lower electronic states (96 atoms): 3,271 s on 16 vCPUs (AMD EPYC)."]}